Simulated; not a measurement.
{"formula": "Mg2SnSiAs4", "space_group": "I-4", "property": "point defect", "of": {"defect": "Pm on Mg's site", "site": ["Mg", "2c", 0, 0.5, 0.25]}, "method": {"name": "r²SCAN+rVV10 supercell at one k-point, searched from several starting structures in PBEsol, corrected for its size, and set against HSE06's band edges, with the 4f electrons of Pm held in the core, as many as Pm³⁺ has", "program": "VASP 6.6.1, with our DFT code for the band edges and the permittivity, and pydefect 0.10.1 for the correction", "known_error": "This sort of defect wasn't checked systematically, but donors' levels deeper than 0.1 eV were 0.4 eV from measured ones on average, and anion vacancies' 0.6 eV; any level at which the 4f shell of Pm gains or loses an electron is missing, and so is any charge that needs one; formation energies were 0.5 eV off for Schottky and Frenkel pairs, nearly all in halides, and a like calculation of neutral oxygen vacancies was 0.8 eV off."}, "notes": ["Charges from +1 to −3 were calculated, in a supercell of 48 atoms whose images lie 11.0 Å apart. There, at one mean-value k-point, away from Γ, VASP relaxed 20 defect structures with PBEsol, and then, with r²SCAN+rVV10, the best at each charge that the defect held. A relaxation stops, often at its first step in the second functional, once it is predicted to gain under 4 meV more in the first or 8 meV in the second, and that gain is counted. One that runs out of steps may have up to 50 meV left. The size correction (after Kumagai and Oba) uses a static permittivity of 11.3 to 11.8 by axis. Of two sites it is on the one that is lowest at a charge of +1, by 0.17 eV in PBEsol. Its other charges were started only there, and on another site its levels may differ.", "This Pm has its usual valence at a charge of +1, so at −1 the last electrons may be trapped on the host's atoms beside it. Only the nearest neighbours are listed, so longer bonds may be left out.", "The remaining notes are on the crystal's structure and ground state.", "The gap in r²SCAN+rVV10 is typically 20 to 30% too narrow, by our tests."], "caution": "Some of these results are doubtful; see the notes after them.", "structure": {"cell": {"a": 5.979, "c": 11.294}, "sites": [["Mg", "2a", 0, 0, 0], ["Mg", "2c", 0, 0.5, 0.25], ["Sn", "2b", 0, 0, 0.5], ["Si", "2d", 0, 0.5, 0.75], ["As", "8g", 0.2297, 0.268, 0.8665]], "relaxed_in": "r²SCAN+rVV10", "starting_structure": "a calculated one from the Open Quantum Materials Database"}, "values": {"stable_charges": null, "transition_levels": null, "formation_energy_with_fermi_level_at_valence_band_top_eV": null, "formation_energy_with_fermi_level_in_mid_gap_eV": null}, "ground_state": {"method": "r²SCAN+rVV10", "program": "our DFT code", "energy_above_hull_meV_per_atom": 3, "magnetic_order": "none"}, "notes_on_the_results": {"notes": ["The band edges are HSE06's, by our DFT code, 1.9 eV apart. Aligned by the mean electrostatic potential, HSE06's valence-band top lies 0.19 eV below r²SCAN+rVV10's, and its conduction-band bottom 0.12 eV above r²SCAN+rVV10's, whose gap is 1.58 eV with the supercell's settings. These values leave out spin–orbit coupling, which narrows the ground state's gap by 0.06 eV. Unless it is said below, a deep level stays put while those edges move, so its depth changes by that edge's shift.", "The defect's levels aren't settled, since at a charge of −3 the whole cell rearranged. Started from the same rearrangement, the perfect supercell gains nothing that matters in PBEsol, so the rearrangement is the defect's own, and reaches too far for this cell.", "The study goes on without counting those runs of the defect, so none of the numbers below is settled. As the Fermi level rises through the gap, the defect's charge goes from +1 to −1. (+1/−1) lies 1.73 eV above the valence-band top and 0.16 eV below the conduction-band bottom. It takes more than one electron at once, but there the charge 0 lies 0.01 eV higher, so near that a negative U isn't shown.", "At a charge of +1, it has 4 As at 2.83 Å, where Mg had 4 As at 2.63 Å. At a charge of −1, it has 4 As at 2.76 to 2.91 Å, where Mg had 4 As at 2.63 Å, and lies 0.9 Å off the site, and 2 As atoms have moved 0.6 to 0.8 Å off their sites.", "Formation energy, not settled: 1.87 eV with the Fermi level in mid-gap (0.92 eV at the valence-band top and 2.49 eV at the conduction-band bottom), under the conditions of growth that favour the defect most, with chemical potentials, counted from the elements at 0 K, of −3.43 eV for Pm and −1.22 eV for Mg, in equilibrium with solid MgSiAs₂ from the Materials Project, solid PmAs (structure by analogy) and solid SiAs (structure by analogy). These energies put the crystal 3 meV per atom above its competing phases of other formulas, which is within the functional's error, so it is taken as level with them, which narrows the chemical potentials' range or fixes them.", "At a charge of −1 the defect can capture a hole from the valence-band top, which frees 1.72 eV. Its luminescence isn't settled, since its levels aren't, so these numbers are only for information. The atoms then move, by 19.8 amu^½ Å in mass-weighted distance, and give 0.45 eV to phonons, so the emission peaks at 1.27 eV. Of that relaxation, 0.03 eV is the correction for the cell's size, mostly for the ions' polarisation beyond it. The motion and its forces are only those within the cell. By the forces that set off that motion, the phonons' mean energy is 16 meV, and so the Huang–Rhys factor is 29. That makes the band 0.20 eV wide at half its height in the cold, and 0.36 eV at 300 K. The two states' parabolas cross 0.89 eV up, which is the classical barrier to capture without light. Any error in HSE06's gap passes into these energies. This capture is at the level (0/−1), 1.72 eV above the valence-band top and 0.17 eV below the conduction-band bottom. That isn't among the levels above, since the state at a charge of 0 misses being stable by 0.01 eV where it comes nearest. In that state, with one unpaired electron and 47% of the atoms' spin on one Pm, it has 4 As at 2.82 to 2.85 Å, where Mg had 4 As at 2.63 Å.", "At a charge of −3 at least one starting structure didn't settle, or rearranged the whole cell, and is left out. The 4f electrons of Pm are held in the core, so any band edge, level or trapping that they would bring is left out.", "These further numbers aren't settled. Another state at a charge of −3 isn't counted, since the whole cell rearranged. If it is counted, then by r²SCAN+rVV10's own states, at +1, 0, −1, −2 and −3, the uncounted state at a charge of −3 misses being stable by 0.46 eV."]}, "run_times": {"this_property": ["Our DFT code, r²SCAN single point, 2 runs (8 atoms): 8 s (4×4×4 k-mesh) and 13 s (200 k-points) on 4 vCPUs (AMD EPYC).", "Our DFT code, r²SCAN single point with band energies, 2 runs (8 atoms, 4×4×4 k-mesh): 10 s (bands at 18 k-points) and 19 s (bands at 62 k-points) on 4 vCPUs (AMD EPYC).", "Our DFT code, HSE06 single point with band energies (8 atoms, 4×4×4 k-mesh, bands at 3 k-points): 59 s on 16 vCPUs (AMD EPYC).", "Our DFT code, r²SCAN single point with band energies (8 atoms, 5×5×5 k-mesh, bands at 4 k-points): 9 s on 4 vCPUs (AMD EPYC).", "Our DFT code, r²SCAN DFPT Γ-point phonons, permittivity and Born charges with their ground state (8 atoms, 75 k-points, 7×7×7 k-mesh for the density and further k-points of its own for the field's response): 69 s on 16 vCPUs (AMD EPYC).", "pydefect, finite-size charge corrections, 24 runs: 2 to 3 s each on 4 vCPUs (AMD EPYC), summing to 53 s.", "Its runs, timed or not, include those on the perfect crystal, and any on an element, but not those behind its hull of competing phases."]}}